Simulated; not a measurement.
{"formula": "MoPd4Au", "space_group": "Pmmm", "property": "Mössbauer parameters", "of": {"nucleus": "197Au"}, "method": {"name": "r²SCAN", "program": "dft", "known_error": "Those of linear gold(I) were 11 to 38% too small, and those of square-planar gold(III) up to 1.9 mm/s off, most of all where the measured one is near zero."}, "notes": ["Spin–orbit coupling is left out, which can move the gradients at and beside Au. In our tests it moved some heavy elements' by next to nothing, and Bi's in Bi₂Se₃ by over half."], "values": {"sites": {"Au": {"isomer_shift_mm_per_s": null, "quadrupole_splitting_mm_per_s": 0.26, "Vzz_1e21_V_per_m2": 2.45, "asymmetry": 0.1, "Vzz_axis": "along b"}}}, "structure": {"cell": {"a": 2.779, "b": 3.982, "c": 8.285}, "sites": [["Mo", "1a", 0, 0, 0], ["Pd", "2q", 0, 0, 0.3213], ["Pd", "2t", 0.5, 0.5, 0.16], ["Au", "1h", 0.5, 0.5, 0.5]], "relaxed_in": "r²SCAN", "starting_structure": "a calculated one from the Alexandria database"}, "ground_state": {"method": "r²SCAN", "program": "dft", "energy_above_hull_meV_per_atom": 0, "magnetic_order": "none"}, "notes_on_the_results": {"notes": ["The parameters are for atoms at rest. Velocities are for the γ ray of 77.3 keV. The splitting has the sign of eQVzz, for the ground level's tabulated quadrupole moment Q of +547 mb (Stone, IAEA, INDC(NDS)-0833, 2021).", "At Au the isomer shift comes out as +0.78 mm/s.", "At Au, a coarser mesh of k-points changes the quadrupole splitting by 0.01 mm/s.", "By Löwdin's projections in the DFT code, Au's d orbitals hold 9.72 electrons, and dxy + dx²−y² − (dxz + dyz)/2 − dz² is −0.02, with z along the axis of Vzz. These counts move charge from anions to cations, so they compare only between sites with like neighbours, and to about 0.03 electron. A positive imbalance makes Vzz more positive, but uneven p orbitals, which aren't counted, often outweigh it.", "The isomer shift is against a source in Pt, from the density at the nucleus by a straight line that is fitted to the measured shifts of 12 sites. It misses those by nearly a fifth of their range, so the shift isn't given as a value."]}, "run_times": {"this_property": ["r²SCAN single point with electric field gradients (6 atoms, 4,116 k-points): 1.8 min on 4 vCPUs (Intel Xeon).", "r²SCAN single point with electric field gradients on a coarser k-mesh as a check (6 atoms, 2,040 k-points): 51 s on 4 vCPUs (Intel Xeon).", "r²SCAN single point (6 atoms, 936 k-points): 29 s on 4 vCPUs (AMD EPYC).", "Together these used 12 vCPU-minutes."]}}